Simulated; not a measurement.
{"material": "amorphous Zr₅₀Hf₃₀La₂₀ oxynitride with 15% N", "nominal_atomic_percent": {"Hf": 10.84, "La": 7.23, "N": 9.58, "O": 54.29, "Zr": 18.07}, "how_its_cells_were_made": "The learned potential PET-MAD-S 1.6 cooled 6 melts of about 100 atoms (starting temperature 4200 to 4500 K) at 93 to 98 K/ps, with its pressure corrected to DFT's, to 45% of their starting temperature, and then to 300 K in a few ps. VASP, in r²SCAN+rVV10 without spin, then relaxed each glass's atoms and volume at 0 K. Springs kept the hot anions from pairing. So fast a quench leaves more disorder than a real glass has, and the composition may really crystallise or unmix.", "cell": "Number 5 of 6. One cell's values scatter about the glass's.", "atoms_in_the_cell": {"Hf": 11, "La": 8, "N": 10, "O": 55, "Zr": 18}, "structure": {"method": "A learned potential's quench, last relaxed in r²SCAN+rVV10 by our DFT code.", "cubic_cell_side_angstrom": 11.146, "positions_angstrom": {"Hf": [[9.94, 10.17, 10.42], [8.91, 10.3, 3.01], [7.99, 1.45, 0.61], [0.63, 2.1, 0.16], [4.94, 7.19, 10.96], [1.37, 7.4, 10.93], [11.02, 7.89, 3.14], [6.04, 3.38, 7.88], [6.8, 4.62, 10.71], [4.21, 0.89, 6.7], [6.31, 9.6, 6.1]], "La": [[0.21, 7.99, 7.79], [2.58, 2.41, 3.81], [6.78, 2.04, 4.47], [5.51, 5.89, 5.49], [1.74, 10.37, 1.32], [8.57, 5.14, 2.96], [10.19, 4.51, 9.56], [0.79, 10.5, 5.46]], "N": [[3.29, 7.12, 9.58], [1.74, 6.38, 6.66], [4.58, 8.31, 1.57], [2.89, 0.42, 5.1], [0.36, 3.71, 3.55], [8.95, 8.13, 2.61], [9.75, 5.72, 5.06], [4.92, 3.54, 9.8], [10.76, 4.08, 7.18], [5.58, 8.93, 10.04]], "O": [[2.61, 6.13, 0.9], [8.09, 2.07, 6.77], [1.49, 8.1, 1.76], [0.83, 4.17, 0.27], [2.1, 4.2, 9.05], [8.73, 0.77, 9.82], [4.67, 10.08, 7.33], [6.07, 0.9, 0.05], [10.2, 10.1, 8.42], [6.47, 7.74, 6.83], [1.69, 9.14, 10.13], [6.5, 4.35, 3.81], [0.18, 6.52, 9.63], [8.98, 7.43, 7.57], [1.95, 3.42, 5.95], [4.7, 4.96, 7.43], [6.48, 6.41, 9.68], [7.23, 4.68, 6.68], [0.33, 0.18, 10.92], [8.46, 8.59, 10.24], [5.59, 0.08, 5.13], [7.62, 10.19, 7.51], [8.92, 3.18, 4.26], [2.0, 9.46, 7.44], [4.97, 5.19, 0.54], [7.32, 6.77, 4.28], [5.1, 2.63, 6.12], [7.87, 9.45, 4.7], [4.84, 2.37, 3.15], [8.15, 1.18, 2.64], [5.17, 8.56, 4.44], [6.72, 10.01, 2.21], [5.62, 1.38, 8.28], [1.39, 6.36, 3.7], [10.7, 8.53, 0.25], [2.98, 3.89, 1.95], [8.7, 5.4, 0.05], [9.82, 2.48, 0.99], [9.99, 0.48, 4.27], [3.9, 11.04, 2.08], [2.69, 2.21, 10.99], [11.0, 9.86, 2.9], [6.98, 3.41, 1.2], [10.62, 6.25, 1.76], [3.7, 10.75, 10.46], [2.5, 9.07, 3.84], [2.91, 1.45, 8.15], [10.97, 1.08, 6.93], [0.02, 2.41, 9.42], [7.68, 3.64, 9.24], [6.95, 6.89, 1.27], [0.93, 1.39, 2.19], [4.3, 5.8, 3.42], [8.93, 10.76, 0.95], [10.65, 8.38, 5.21]], "Zr": [[3.18, 7.38, 2.81], [1.08, 4.96, 2.16], [5.13, 4.14, 2.37], [7.15, 8.13, 8.79], [6.62, 8.12, 2.87], [5.29, 10.2, 0.63], [1.06, 2.52, 7.63], [8.8, 7.48, 5.59], [4.39, 1.53, 9.86], [9.01, 7.35, 0.64], [3.37, 9.3, 8.92], [9.0, 3.94, 6.17], [4.07, 10.33, 3.92], [0.7, 5.06, 5.5], [3.11, 4.22, 10.92], [9.01, 0.55, 7.84], [10.23, 2.06, 3.06], [2.96, 5.67, 8.06]]}}, "density": {"method": "The volume that VASP's r²SCAN+rVV10 gave after the learned potential's quench.", "known_error": "It was 4% from the measured density (root mean square) in 45 oxide glasses and dense films.", "g_per_cm3": 6.88}, "thermal_conductivity": {"method": "Calculated by the harmonic theory of Allen and Feldman, in r²SCAN+rVV10 without spin, by our plane-wave PAW DFT code. That relaxed the cell's atoms again at its volume, to 0.003 eV/Å, and found its force constants by perturbation theory, at 500 eV and Γ. They were interpolated to 4×4×4 wavevectors, with the long-ranged forces of the Born charges. A mode's diffusivity sums its couplings to the others by the heat flux, and we gave that sum's delta function a Gaussian's standard deviation of 1 meV, which is four spacings of the lower half of the modes. The modes have Bose–Einstein statistics, and the structure is frozen at every temperature. Anharmonicity, the long free paths of sound waves, any electrons' heat and a film's interfaces are left out.", "known_error": "It usually reads low, and it failed its check on films. For about 55 bulk oxide glasses at room temperature, it gave a median 0.8 of the measured value, and 0.65 to 1.1 for eight in ten. About a quarter of those were measured as diffusivities, which we multiplied by our own heat capacities. For 19 oxide and nitride films the median was 0.8 too, but that range was 0.5 to 1.6, and it predicted the changes between one laboratory's films no better than assuming none. In–Zn and In–Ga–Zn oxides read 0.45 to 0.75, and no oxide of Hf or Zr could be checked. Other temperatures are nearly unchecked, and the cold values can be much lower still, as Si₃N₄'s was at 100 K.", "at_300_k_w_per_m_k": 0.816, "along_x_y_and_z_at_300_k_w_per_m_k": [0.789, 0.821, 0.837], "by_temperature_w_per_m_k": {"100 K": 0.408, "150 K": 0.565, "200 K": 0.679, "250 K": 0.759, "300 K": 0.816, "400 K": 0.884, "500 K": 0.921, "600 K": 0.943}}, "dielectric_response": {"method": "Perturbation theory in r²SCAN+rVV10 by our DFT code, on a shifted 2×2×2 mesh, with the ions' part from the harmonic modes at Γ. One soft mode can dominate that part in a cell.", "known_error": "These weren't themselves checked against measurements. In 356 oxide cells both constants were a median 2% above those of a method in VASP, whose static constant erred by about 25% against measured oxides. That one was 1.6 to 1.8 times too high for five of nine films with much La or Zr, and only 0.4 to 0.6 of the four highest measured constants, those of Nb₂O₅, SrTa₂O₆, LaLuO₃ and a bismuth borate.", "electronic_dielectric_constant": 4.98, "static_dielectric_constant": 24.0, "mean_born_charges_e": {"Hf": 4.99, "La": 4.32, "N": -3.24, "O": -2.65, "Zr": 4.92}}, "run_times": ["r²SCAN+rVV10 relaxation, perturbation theory with a field and Allen–Feldman sums in our DFT code (102 atoms): 846 s on 16 vCPUs (AMD EPYC)."]}